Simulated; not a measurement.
{"material": "amorphous Si₆₈Mg₃₂ oxynitride with 48% N", "nominal_atomic_percent": {"Mg": 13.59, "N": 27.62, "O": 29.92, "Si": 28.88}, "how_its_cells_were_made": "The learned potential PET-MAD-S 1.6 cooled 6 melts of about 101 atoms (starting temperature 3800 to 4400 K) at 83 to 97 K/ps, with its pressure corrected to DFT's, to 45% of their starting temperature, and then to 300 K in a few ps. VASP, in r²SCAN+rVV10 without spin, then relaxed each glass's atoms and volume at 0 K. Springs kept the hot anions from pairing. So fast a quench leaves more disorder than a real glass has, and the composition may really crystallise or unmix.", "cells": 6, "density": {"method": "The volume that VASP's r²SCAN+rVV10 gave after the learned potential's quench.", "known_error": "It was 4% from the measured density (root mean square) in 45 oxide glasses and dense films.", "g_per_cm3": 2.9}, "thermal_conductivity": {"method": "Calculated by the harmonic theory of Allen and Feldman, in r²SCAN+rVV10 without spin, by our plane-wave PAW DFT code. That relaxed each cell's atoms again at its volume, to 0.003 eV/Å, and found its force constants by perturbation theory, at 500 eV and Γ. They were interpolated to 4×4×4 wavevectors, with the long-ranged forces of the Born charges. A mode's diffusivity sums its couplings to the others by the heat flux, and we gave that sum's delta function a Gaussian's standard deviation of 1.5 meV, which is four spacings of the lower half of the modes. The modes have Bose–Einstein statistics, and the structure is frozen at every temperature. Anharmonicity, the long free paths of sound waves, any electrons' heat and a film's interfaces are left out.", "known_error": "It usually reads low, and it failed its check on films. For about 55 bulk oxide glasses at room temperature, it gave a median 0.8 of the measured value, and 0.65 to 1.1 for eight in ten. About a quarter of those were measured as diffusivities, which we multiplied by our own heat capacities. For 19 oxide and nitride films the median was 0.8 too, but that range was 0.5 to 1.6, and it predicted the changes between one laboratory's films no better than assuming none. In–Zn and In–Ga–Zn oxides read 0.45 to 0.75, and no oxide of Hf or Zr could be checked. Other temperatures are nearly unchecked, and the cold values can be much lower still, as Si₃N₄'s was at 100 K.", "numerical_tests": "In tests on three to fourteen oxide cells each, other k-points, a higher cutoff or HSE06 moved the value at 300 K by under 2%. Twice the atoms moved Al₂O₃'s by 2%, and SiO₂'s by −1 ± 8%. VASP's force constants, with our own sum, agreed within 3% in two cells.", "cautions": ["Some of these results are doubtful; see the notes after them."], "at_300_k_w_per_m_k": 1.2, "its_standard_error_over_the_cells": 0.02, "by_cell_at_300_k_w_per_m_k": {"1": 1.22, "2": 1.2, "3": 1.28, "4": 1.18, "5": 1.17, "6": 1.17}, "thermal_diffusivity_at_300_k_mm2_per_s": 0.547, "by_temperature_w_per_m_k": {"100 K": 0.496, "150 K": 0.764, "200 K": 0.959, "250 K": 1.1, "300 K": 1.2, "400 K": 1.34, "500 K": 1.42, "600 K": 1.48}, "notes_on_the_results": {"cautions": ["In cells 3, 4 and 6, halving or doubling the Gaussian changes the value at 100 K by 11%."]}}, "minimum_thermal_conductivity": {"method": "Cahill and Pohl's formula, for comparison, with the speeds of sound from Voigt's averages of VASP's r²SCAN+rVV10 elastic constants. For those a learned potential proposed how the ions follow a strain.", "known_error": "For about 75 oxides and nitrides, the value at 300 K was a median 1.0 times the measured one, and 0.7 to 1.6 for eight in ten. Such cells' Young's moduli average about a fifth under the measured ones, so the speeds are probably a tenth low.", "longitudinal_and_transverse_speeds_km_per_s": [8.24, 4.7], "at_300_k_w_per_m_k": 1.4, "at_high_temperature_w_per_m_k": 1.9}, "thermodynamics": {"method": "Our harmonic sums over the same r²SCAN+rVV10 modes of our DFT code, at constant volume.", "known_error": "They weren't checked against measurements. They leave out anharmonicity, expansion, the glass transition and the configurational entropy.", "heat_capacity_j_per_g_k": {"100 K": 0.226, "150 K": 0.393, "200 K": 0.538, "250 K": 0.659, "300 K": 0.758, "400 K": 0.903, "500 K": 0.997, "600 K": 1.06}, "vibrational_entropy_at_300_k_j_per_k_and_mole_of_atoms": 12.8, "zero_point_energy_mev_per_atom": 99.2}, "vibrations": {"method": "Our sums over the same harmonic r²SCAN+rVV10 modes and Allen–Feldman diffusivities of our DFT code, with the cells pooled. A participation ratio is 1 where all atoms share a mode's energy equally.", "known_error": "They weren't checked against measurements. In four cells of various glasses, VASP's wavenumbers agreed within about 5 cm⁻¹ (root mean square). So small a cell describes the lowest band poorly, and overstates a localised mode's participation ratio.", "columns": ["per cent of the modes", "their mean diffusivity in mm²/s", "per cent of the conductivity at 300 K", "their mean participation ratio at Γ", "per cent of the infrared intensity at Γ, by the Born charges of every cell"], "by_wavenumber_per_cm": {"0 to 100": [2.3, 1.353, 9.4, 0.21, 0.2], "100 to 200": [10.8, 0.756, 23.4, 0.4, 1.8], "200 to 300": [14.1, 0.641, 24.0, 0.43, 3.3], "300 to 400": [13.8, 0.577, 18.9, 0.47, 4.7], "400 to 500": [12.5, 0.448, 11.6, 0.46, 8.7], "500 to 600": [9.5, 0.343, 5.7, 0.4, 8.9], "600 to 700": [7.1, 0.243, 2.5, 0.31, 6.2], "700 to 800": [6.6, 0.192, 1.4, 0.25, 10.3], "800 to 900": [6.7, 0.192, 1.1, 0.19, 19.8], "900 to 1000": [7.1, 0.202, 1.0, 0.18, 17.5], "1000 to 1100": [5.6, 0.236, 0.7, 0.16, 11.6], "1100 to 1200": [3.2, 0.228, 0.3, 0.09, 5.4], "1200 to 1300": [0.6, 0.094, 0.0, 0.03, 1.6]}}, "dielectric_response": {"method": "Perturbation theory in r²SCAN+rVV10 by our DFT code, on a shifted 2×2×2 mesh, with the ions' part from the harmonic modes at Γ. One soft mode can dominate that part in a cell, so these are medians over every cell.", "known_error": "These weren't themselves checked against measurements. In 356 oxide cells both constants were a median 2% above those of a method in VASP, whose static constant erred by about 25% against measured oxides. That one was 1.6 to 1.8 times too high for five of nine films with much La or Zr, and only 0.4 to 0.6 of the four highest measured constants, those of Nb₂O₅, SrTa₂O₆, LaLuO₃ and a bismuth borate.", "electronic_dielectric_constant": 3.24, "static_dielectric_constant": 8.55, "mean_born_charges_e": {"Mg": 2.07, "N": -2.24, "O": -1.93, "Si": 3.16}}, "run_times": ["r²SCAN+rVV10 relaxation, perturbation theory with a field and Allen–Feldman sums in our DFT code, 6 runs (101 to 102 atoms): 314 to 410 s each on 16 vCPUs (AMD EPYC)."]}